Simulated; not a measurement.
{"series": "Guests put into the same voids of amorphous Ta₄N₅, in which only the guest changes", "guest": "Ru", "host": "amorphous Ta₄N₅", "what": "One extra Ru atom, put in turn into each cell's roomiest void and the roomiest that lies 4.5 Å or more from that, and the lowest way that was found out of the place in which it comes to rest. That can be the site of a host atom, which it has pushed away. These are single hops, often uphill or with neighbours moving too, and not a path across the film.", "method": "Plane-wave PAW DFT in our DFT code, in neutral cells at the host's own lattice, with a Gaussian smearing of 0.1 eV and no vibrational terms. r²SCAN relaxed the atoms to about 0.025 eV/Å, and ran climbing-image elastic bands to 0.06, at the one k-point (¼, ¼, ¼) and without the program's default test that a top has only one unstable direction. Its energies are single points with a search for lower electronic states, on a shifted 2×2×2 mesh, with a smooth cutoff centred on 510 eV, and are extrapolated to no smearing. PBEsol and RPBE have the same structures, scaled to the host's volume in that functional, with no relaxation or search of their own, so a very low barrier can come out negative. They start from r²SCAN's state, or for a foreign guest from V to Ni afresh, with a moment on it.", "search": "The learned potential PET-MAD-S 1.6 let the guest fall, up to six times, to any lower state that it found within 2 Å or behind a barrier under 0.3 eV. It then pulled it in up to 16 directions until it rested in a well 2 Å or more away, and relaxed up to six of those paths. r²SCAN ran up to four of the lowest. From r²SCAN's start, another learned potential then made bands to up to 32 points around the guest, and r²SCAN ran up to three of the lowest. Where r²SCAN met a lower start, both searches proposed again from there, for up to six rounds in all. r²SCAN's lowest band from the last start that moves the guest 1.8 Å or more is given, with any that ends in a well preferred. In 1 of the voids a like guest's result pointed to a much lower path or site, so its path, or its whole structure with this guest in its place, was tried too, with more rounds from any lower start. ", "definitions": "The solution energy is the cell's with the guest, less the host's and that of an atom of the guest's element. Where the host relaxed to a lower state once the guest was taken out, that state is the reference (host_settled_by_eV). The barrier is the path's top over its start, and the top over the element is the sum of those two. Any settling of the glass along the path counts in its top and end. Where the guest's resting place includes the chief moves of a still lower state, which the same cell reached once a guest was taken out in another run, that one is the reference (host_settled_in_another_run_by_eV). An element's reference is its crystal, relaxed in each functional: hexagonal close-packed Ru. A rate is (kT/h) exp(−barrier/kT), with that prefactor assumed, for a guest that is already at the start. It ignores the hop back, and so is no rate of diffusion. Neighbours lie within 0.45 Å of the sum of the two covalent radii. Charges and volumes are Bader's, and are null where the program warned of unstable basins at or beside the guest, and for Be, whose charges proved erratic. Moments are Hirshfeld's, and in a host that is otherwise no magnet a small one on the cell alone may be an artefact. atoms_near lists those within 3.6 Å of the guest, by their x, y and z from it in Å. band is at the one k-point, and gives each image's distance of the guest from its start in Å, and its energy in eV. Of the other bands, an unfinished one was usually stopped as too high, so its top is no saddle, and one to no well ends under 0.05 eV below its top. band's_warnings are the program's own codes. estimated_change_at_a_relaxed_volume_eV comes from the pressures and the bulk modulus, and isn't included in any value.", "lab_check": "This missed its check. It rests on three loose measurements of Cu's activation energy, with a mark of 25% on average. The last probably includes the energy of solution, and our mean top over the element is 58% under it. We found no value that we could use for amorphous Ta–N, Ta–Si–N, Ti–Si–N, W–N or a carbide. In 32 scored cases in metallic glasses the same barrier was on average 53% off, and too low in all. So these single hops' barriers and rates shouldn't be taken for those of long-range diffusion. No solution energy was checked.", "known_errors": "Sites differ, so in nitrides and carbides a case's mean solution energy has a standard error of about 0.24 eV (34% of its typical size), and its mean barrier one of 0.23 eV (18%). In other hosts those are 0.16 eV (26%) and 0.18 eV (16%). A missed path leaves a barrier too high, and a missed site leaves a solution energy too high and usually its barrier too low. A settling of the glass that no run exposed counts as binding, and leaves a solution energy too low. The later rounds of the search lowered the first round's top by over 0.1 eV in 161 of 791 voids. In 5% of hops the motion across the top is chiefly the host's, so the barrier of the guest's own step may differ. In 15 cases, a search twice as hard from another seed moved 90 solution energies by a mean of 0.24 eV (31% of their mean size): 22 down and 14 up by over 0.1 eV, and at worst by 2.0. It moved 88 barriers by a mean of 0.29 eV (22% of their mean size): 22 down and 24 up by over 0.1 eV, and at worst by 2.5. It moved those 15 cases' mean barriers by a mean of 0.16 eV (12% of their mean size). Going from the one k-point to the mesh moved 1309 barriers of voids and vacancies by a mean of 0.05 eV (5% of their mean size), and a 3×3×3 mesh then moved 16 voids' barriers by a mean of 0.02 eV (1% of their mean size). VASP's r²SCAN, on the same structures, differed from 23 barriers by a mean of 0.005 eV (0.5% of their mean size). The test of a top's order left 13 voids' barriers unchanged, 12 of them in metallic glasses. Three more, in trial cells of nitrides, gave no comparison, as the repeat found a lower start. No larger cell was tried.", "the_host": {"cells": "3 periodic cells with no surface, chosen from four or five for a low energy and no strong Bragg peak, though so small a cell can be partly ordered or demixed. Learned potentials quenched them from the melt (NEP89, under 1 GPa, at about 600 K/ps), with springs to keep hot anions from pairing. The learned PET-MAD-S 1.6 annealed each briefly and kept whichever of 330 or more local disturbances, swaps of unlike atoms among them, lowered it, and r²SCAN relaxed it to about zero stress. Such a glass can still settle further, and a deposited film can be more porous, less pure or crystalline.", "atoms_in_a_cell": {"N": 65, "Ta": 52}, "in_r²SCAN_without_spin": {"density_g_cm3": 12.26, "one_cell's_rough_bulk_modulus_GPa": 240, "states_at_the_Fermi_level_per_eV_and_atom": 0.22, "mean_Bader_charges_e": {"N": -1.66, "Ta": 2.08}}}, "over_the_voids": {"solution_energy_eV": {"count": 6, "mean": {"r²SCAN": 0.86, "PBEsol": 0.7, "RPBE": 1.03}, "r²SCAN's_range": [-0.1], "r²SCAN's_standard_error": 0.23, "methods'_agreement_beyond_0.05_eV": {"on_each_member's_sign": {"agree": 5, "disagree": 1}, "on_each_pair's_order": {"agree": 13, "disagree": 2}}}, "barrier_eV": {"count": 6, "mean": {"r²SCAN": 1.28, "PBEsol": 1.16, "RPBE": 1.17}, "r²SCAN's_range": [0.55], "r²SCAN's_standard_error": 0.26, "methods'_agreement_beyond_0.05_eV": {"on_each_member's_sign": {"agree": 6, "disagree": 0}, "on_each_pair's_order": {"agree": 12, "disagree": 1, "too_close_to_tell": 2}}}, "top_over_the_element_eV": {"count": 6, "mean": {"r²SCAN": 2.14, "PBEsol": 1.87, "RPBE": 2.2}, "r²SCAN's_range": [1.76], "r²SCAN's_standard_error": 0.13, "methods'_agreement_beyond_0.05_eV": {"on_each_member's_sign": {"agree": 6, "disagree": 0}, "on_each_pair's_order": {"agree": 12, "disagree": 1, "too_close_to_tell": 2}}}}, "voids": [{"cell": 1, "solution_energy_eV": {"r²SCAN": 0.58, "PBEsol": 0.44, "RPBE": 0.78}, "barrier_eV": {"r²SCAN": 1.5, "PBEsol": 1.28, "RPBE": 1.39}, "top_over_the_element_eV": {"r²SCAN": 2.08, "PBEsol": 1.72, "RPBE": 2.17}, "end_over_start_eV": {"r²SCAN": 0.95, "PBEsol": 0.66, "RPBE": 0.84}, "log10_of_the_hop's_rate_per_s": {"100 °C": {"r²SCAN": -7.4, "PBEsol": -4.4, "RPBE": -5.9, "spread": 3.0}, "400 °C": {"r²SCAN": 1.9, "PBEsol": 3.6, "RPBE": 2.7, "spread": 1.7}}, "in_r²SCAN": {"start's_distance_from_the_void_Å": 2.8, "at_the_start": {"neighbours": {"N": {"count": 3, "shortest_Å": 2.04, "mean_Å": 2.13}, "Ta": {"count": 7, "shortest_Å": 2.54, "mean_Å": 2.79}}, "charge_e": -0.17, "volume_Å³": 16.3, "moment_μB": 0.0}, "host_atoms_displaced_over_1_Å_at_the_start": {}, "rise_in_the_cell's_pressure_on_insertion_GPa": 0.97, "estimated_change_at_a_relaxed_volume_eV": {"solution_energy": -0.02, "barrier": 0.01}, "at_the_top": {"neighbours": {"N": {"count": 4, "shortest_Å": 2.01, "mean_Å": 2.18}, "Ta": {"count": 9, "shortest_Å": 2.71, "mean_Å": 3.0}}, "charge_e": 0.28, "volume_Å³": 15.2, "moment_μB": 0.0}, "moving_most_across_the_top": "the guest", "at_the_end": {"neighbours": {"N": {"count": 4, "shortest_Å": 2.05, "mean_Å": 2.16}, "Ta": {"count": 8, "shortest_Å": 2.56, "mean_Å": 2.89}}, "charge_e": 0.3, "volume_Å³": 14.2, "moment_μB": 0.0}, "jump_Å": 2.88, "neighbours_left_behind": 6, "other_atoms_that_moved_over_1_Å": [], "band": [[0.0, 0.0], [0.2, 0.01], [0.5, 0.33], [1.0, 1.23], [1.6, 1.27], [1.8, 1.05], [1.9, 1.22], [2.3, 1.37], [2.8, 1.05], [2.9, 1.01], [2.9, 0.92]], "other_bands'_tops_eV": ["1.53", "1.79 (unfinished)", "2.16 (unfinished)", "2.22 (unfinished)", "1.91 (unfinished)"], "moved_with_spin": false, "rise_in_the_cell's_pressure_from_start_to_top_GPa": -0.43}}, {"cell": 1, "solution_energy_eV": {"r²SCAN": 1.18, "PBEsol": 1.1, "RPBE": 1.31}, "barrier_eV": {"r²SCAN": 0.88, "PBEsol": 0.77, "RPBE": 0.94}, "top_over_the_element_eV": {"r²SCAN": 2.06, "PBEsol": 1.87, "RPBE": 2.25}, "end_over_start_eV": {"r²SCAN": 0.46, "PBEsol": 0.45, "RPBE": 0.65}, "log10_of_the_hop's_rate_per_s": {"100 °C": {"r²SCAN": 1.0, "PBEsol": 2.5, "RPBE": 0.3, "spread": 2.2}, "400 °C": {"r²SCAN": 6.5, "PBEsol": 7.4, "RPBE": 6.1, "spread": 1.3}}, "host_settled_by_eV": {"r²SCAN": 0.05}, "in_r²SCAN": {"start's_distance_from_the_void_Å": 1.8, "at_the_start": {"neighbours": {"N": {"count": 4, "shortest_Å": 1.97, "mean_Å": 2.04}, "Ta": {"count": 6, "shortest_Å": 2.58, "mean_Å": 2.77}}, "charge_e": 0.41, "volume_Å³": 14.4, "moment_μB": 0.0}, "host_atoms_displaced_over_1_Å_at_the_start": {}, "rise_in_the_cell's_pressure_on_insertion_GPa": 2.11, "estimated_change_at_a_relaxed_volume_eV": {"solution_energy": -0.11, "barrier": 0.08}, "at_the_top": {"neighbours": {"N": {"count": 3, "shortest_Å": 2.03, "mean_Å": 2.09}, "Ta": {"count": 7, "shortest_Å": 2.6, "mean_Å": 3.01}}, "charge_e": 0.44, "volume_Å³": 15.8, "moment_μB": 0.0}, "moving_most_across_the_top": "the guest", "at_the_end": {"neighbours": {"N": {"count": 4, "shortest_Å": 2.08, "mean_Å": 2.26}, "Ta": {"count": 8, "shortest_Å": 2.41, "mean_Å": 3.1}}, "charge_e": 0.37, "volume_Å³": 16.0, "moment_μB": 0.0}, "jump_Å": 2.14, "neighbours_left_behind": 5, "other_atoms_that_moved_over_1_Å": [], "band": [[0.0, 0.0], [0.1, 0.06], [0.6, 0.25], [0.9, 0.38], [1.5, 0.83], [1.9, 0.59], [2.1, 0.38]], "other_bands'_tops_eV": ["0.83", "0.83", "2.56 (unfinished)"], "moved_with_spin": false, "rise_in_the_cell's_pressure_from_start_to_top_GPa": -1.22}}, {"cell": 2, "solution_energy_eV": {"r²SCAN": 0.82, "PBEsol": 0.37, "RPBE": 0.82}, "barrier_eV": {"r²SCAN": 1.14, "PBEsol": 1.25, "RPBE": 1.15}, "top_over_the_element_eV": {"r²SCAN": 1.96, "PBEsol": 1.63, "RPBE": 1.98}, "end_over_start_eV": {"r²SCAN": 0.32, "PBEsol": 0.24, "RPBE": 0.32}, "log10_of_the_hop's_rate_per_s": {"100 °C": {"r²SCAN": -2.6, "PBEsol": -4.0, "RPBE": -2.7, "spread": 1.4}, "400 °C": {"r²SCAN": 4.6, "PBEsol": 3.8, "RPBE": 4.5, "spread": 0.8}}, "host_settled_in_another_run_by_eV": {"r²SCAN": 0.79}, "in_r²SCAN": {"start's_distance_from_the_void_Å": 0.8, "at_the_start": {"neighbours": {"N": {"count": 3, "shortest_Å": 2.15, "mean_Å": 2.22}, "Ta": {"count": 8, "shortest_Å": 2.64, "mean_Å": 2.95}}, "charge_e": -0.22, "volume_Å³": 17.7, "moment_μB": 0.0}, "host_atoms_displaced_over_1_Å_at_the_start": {"Ta": 1}, "rise_in_the_cell's_pressure_on_insertion_GPa": 0.8, "estimated_change_at_a_relaxed_volume_eV": {"solution_energy": 0.0, "barrier": -0.01}, "at_the_top": {"neighbours": {"N": {"count": 2, "shortest_Å": 2.1, "mean_Å": 2.2}, "Ta": {"count": 8, "shortest_Å": 2.52, "mean_Å": 2.98}}, "charge_e": -0.54, "volume_Å³": 20.1, "moment_μB": 0.0}, "moving_most_across_the_top": "the guest", "at_the_end": {"neighbours": {"N": {"count": 4, "shortest_Å": 2.03, "mean_Å": 2.11}, "Ta": {"count": 8, "shortest_Å": 2.67, "mean_Å": 2.85}}, "charge_e": 0.08, "volume_Å³": 15.3, "moment_μB": 0.0}, "jump_Å": 2.79, "neighbours_left_behind": 6, "other_atoms_that_moved_over_1_Å": [], "band": [[0.0, 0.0], [0.5, 0.08], [1.0, 0.47], [1.4, 1.17], [1.8, 0.77], [2.3, 0.99], [2.6, 0.96], [2.4, 1.03], [2.7, 0.77], [2.8, 0.25], [2.8, 0.22]], "other_bands'_tops_eV": ["1.27", "1.27", "2.57 (unfinished)", "2.57 (unfinished)"], "moved_with_spin": false, "rise_in_the_cell's_pressure_from_start_to_top_GPa": 0.34}}, {"cell": 2, "doubts": ["Some of these results are doubtful; see the notes after them."], "barrier_eV": {"PBEsol": 1.33, "RPBE": 1.09}, "end_over_start_eV": {"PBEsol": 0.04, "RPBE": 0.19}, "log10_of_the_hop's_rate_per_s": {"100 °C": {"r²SCAN": -3.3, "PBEsol": -5.0, "RPBE": -1.8, "spread": 3.2}, "400 °C": {"r²SCAN": 4.2, "PBEsol": 3.2, "RPBE": 5.0, "spread": 1.8}}, "host_settled_by_eV": {"r²SCAN": 0.6}, "in_r²SCAN": {"start's_distance_from_the_void_Å": 0.3, "at_the_start": {"neighbours": {"N": {"count": 2, "shortest_Å": 2.14, "mean_Å": 2.2}, "Ta": {"count": 7, "shortest_Å": 2.46, "mean_Å": 2.7}}, "charge_e": -0.61, "volume_Å³": 16.8, "moment_μB": 0.0}, "host_atoms_displaced_over_1_Å_at_the_start": {"Ta": 1}, "rise_in_the_cell's_pressure_on_insertion_GPa": 1.26, "estimated_change_at_a_relaxed_volume_eV": {"solution_energy": -0.03, "barrier": -0.04}, "at_the_top": {"neighbours": {"N": {"count": 4, "shortest_Å": 2.15, "mean_Å": 2.28}, "Ta": {"count": 6, "shortest_Å": 2.6, "mean_Å": 2.89}}, "charge_e": 0.0, "volume_Å³": 17.0, "moment_μB": 0.0}, "moving_most_across_the_top": "the guest", "at_the_end": {"neighbours": {"N": {"count": 3, "shortest_Å": 1.93, "mean_Å": 2.07}, "Ta": {"count": 7, "shortest_Å": 2.59, "mean_Å": 2.69}}, "charge_e": -0.36, "volume_Å³": 16.7, "moment_μB": 0.0}, "jump_Å": 2.63, "neighbours_left_behind": 5, "other_atoms_that_moved_over_1_Å": [], "band": [[0.0, 0.0], [0.4, 0.3], [0.6, 0.24], [0.9, 0.31], [1.0, 0.66], [1.5, 1.17], [2.2, 0.16], [2.3, 0.09], [2.4, 0.14], [2.5, 0.41], [2.6, 0.45]], "band's_warnings": ["neb_end_point"], "other_bands'_tops_eV": ["1.27", "1.33", "1.33", "2.03 (unfinished)"], "moved_with_spin": false, "rise_in_the_cell's_pressure_from_start_to_top_GPa": 0.74}, "notes_on_the_results": {"doubts": ["The host settled by 0.6 eV around this guest, so its cell is no longer quite the one that other guests met."]}}, {"cell": 3, "solution_energy_eV": {"r²SCAN": -0.1, "PBEsol": -0.02, "RPBE": 0.24}, "barrier_eV": {"PBEsol": 1.79, "RPBE": 1.98}, "top_over_the_element_eV": {"PBEsol": 1.78, "RPBE": 2.22}, "end_over_start_eV": {"RPBE": 1.68}, "log10_of_the_hop's_rate_per_s": {"100 °C": {"r²SCAN": -19.8, "PBEsol": -11.3, "RPBE": -13.9, "spread": 8.5}, "400 °C": {"r²SCAN": -5.0, "PBEsol": -0.3, "RPBE": -1.7, "spread": 4.7}}, "in_r²SCAN": {"start's_distance_from_the_void_Å": 1.4, "at_the_start": {"neighbours": {"N": {"count": 1, "shortest_Å": 2.29, "mean_Å": 2.29}, "Ta": {"count": 9, "shortest_Å": 2.55, "mean_Å": 2.96}}, "charge_e": -0.94, "volume_Å³": 21.3, "moment_μB": 0.0}, "host_atoms_displaced_over_1_Å_at_the_start": {"N": 1}, "rise_in_the_cell's_pressure_on_insertion_GPa": 0.46, "estimated_change_at_a_relaxed_volume_eV": {"solution_energy": 0.0, "barrier": -0.07}, "at_the_top": {"neighbours": {"N": {"count": 3, "shortest_Å": 2.07, "mean_Å": 2.24}, "Ta": {"count": 7, "shortest_Å": 2.63, "mean_Å": 2.93}}, "charge_e": -0.27, "volume_Å³": 19.9, "moment_μB": 0.0}, "moving_most_across_the_top": "the guest", "at_the_end": {"neighbours": {"N": {"count": 2, "shortest_Å": 2.03, "mean_Å": 2.06}, "Ta": {"count": 7, "shortest_Å": 2.56, "mean_Å": 2.87}}, "charge_e": -0.32, "volume_Å³": 19.3, "moment_μB": 0.0}, "jump_Å": 2.5, "neighbours_left_behind": 6, "other_atoms_that_moved_over_1_Å": [], "band": [[0.0, 0.0], [0.1, 0.09], [0.2, 0.46], [0.5, 0.97], [1.0, 1.76], [1.5, 2.11], [2.1, 2.24], [2.5, 1.95]], "other_bands'_tops_eV": ["2.24", "2.31", "2.33", "2.59 (unfinished)", "3.30 (unfinished)", "4.19 (unfinished)"], "moved_with_spin": false, "rise_in_the_cell's_pressure_from_start_to_top_GPa": 1.54}}, {"cell": 3, "solution_energy_eV": {"r²SCAN": 1.21, "PBEsol": 0.95, "RPBE": 1.47}, "barrier_eV": {"r²SCAN": 0.55, "PBEsol": 0.56, "RPBE": 0.48}, "top_over_the_element_eV": {"r²SCAN": 1.76, "PBEsol": 1.51, "RPBE": 1.95}, "end_over_start_eV": {"r²SCAN": 0.19, "PBEsol": 0.05, "RPBE": -0.04}, "log10_of_the_hop's_rate_per_s": {"100 °C": {"r²SCAN": 5.4, "PBEsol": 5.3, "RPBE": 6.4, "spread": 1.1}, "400 °C": {"r²SCAN": 9.0, "PBEsol": 9.0, "RPBE": 9.6, "spread": 0.6}}, "in_r²SCAN": {"start's_distance_from_the_void_Å": 1.3, "at_the_start": {"neighbours": {"N": {"count": 5, "shortest_Å": 2.02, "mean_Å": 2.23}, "Ta": {"count": 6, "shortest_Å": 2.54, "mean_Å": 2.95}}, "charge_e": 0.49, "volume_Å³": 15.0, "moment_μB": 0.0, "atoms_near": "N -1.30 0.55 -1.45; N -0.22 -1.84 -0.88; N -0.36 -0.68 2.14; N 2.03 -0.76 0.70; N -0.09 2.49 -0.08; Ta -1.87 1.58 0.67; Ta 0.21 -0.70 -2.59; Ta 1.44 0.10 2.35; Ta -2.25 -1.35 -1.10; N 1.13 1.32 -2.64; Ta 1.90 -2.66 -0.36; N -3.31 0.04 0.32; N 2.45 -1.13 -2.01; N 1.28 2.14 2.26; Ta 0.29 2.99 -1.93; N 0.61 -3.36 1.07"}, "host_atoms_displaced_over_1_Å_at_the_start": {}, "rise_in_the_cell's_pressure_on_insertion_GPa": 0.52, "estimated_change_at_a_relaxed_volume_eV": {"solution_energy": 0.0, "barrier": 0.0}, "at_the_top": {"neighbours": {"N": {"count": 5, "shortest_Å": 2.02, "mean_Å": 2.26}, "Ta": {"count": 8, "shortest_Å": 2.66, "mean_Å": 3.04}}, "charge_e": 0.39, "volume_Å³": 15.1, "moment_μB": 0.0}, "moving_most_across_the_top": "the guest", "at_the_end": {"neighbours": {"N": {"count": 4, "shortest_Å": 2.05, "mean_Å": 2.19}, "Ta": {"count": 8, "shortest_Å": 2.56, "mean_Å": 2.94}}, "charge_e": 0.11, "volume_Å³": 15.5, "moment_μB": 0.0}, "jump_Å": 2.06, "neighbours_left_behind": 5, "other_atoms_that_moved_over_1_Å": [], "band": [[0.0, 0.0], [0.2, 0.22], [0.6, 0.61], [0.9, 0.59], [1.2, 0.5], [1.6, 0.48], [1.8, 0.34], [2.1, 0.23]], "other_bands'_tops_eV": ["0.61", "1.99", "1.90 (unfinished)", "2.25 (unfinished)", "2.26 (unfinished)"], "moved_with_spin": false, "rise_in_the_cell's_pressure_from_start_to_top_GPa": 0.19}}], "run_times": ["a search for paths on the learned potential PET-MAD-S 1.6 (118 atoms): 3,375 s on 16 vCPUs (Intel Xeon).", "r²SCAN relaxations and elastic bands in our DFT code, for a guest in a void, 16 runs (118 atoms): 39 to 137 s each on one H200.", "searches for saddles and their ends with a learned potential, and not DFT, 9 runs (118 atoms): 89 to 156 s each on one shared H100.", "searches for lower electronic states, and single points in r²SCAN, PBEsol and RPBE, in our DFT code, 9 runs (117 to 118 atoms): 41 to 130 s each on one H200.", "a search for paths on the learned potential PET-MAD-S 1.6, 3 runs (118 atoms): 1,237 to 1,770 s each on 4 vCPUs (AMD EPYC, Intel Xeon).", "r²SCAN relaxations and elastic bands in our DFT code, for a guest in a void, 3 runs (118 atoms): 43 to 109 s each on one H100.", "searches for lower electronic states, and single points in r²SCAN, PBEsol and RPBE, in our DFT code, 3 runs (117 to 118 atoms): 46 to 137 s each on one H100.", "r²SCAN relaxation of an element's crystal in our DFT code (2 atoms): 12 s on 8 vCPUs (AMD EPYC).", "PBEsol relaxation of an element's crystal in our DFT code (2 atoms): 9 s on 8 vCPUs (AMD EPYC).", "RPBE relaxation of an element's crystal in our DFT code (2 atoms): 8 s on 8 vCPUs (AMD EPYC)."]}